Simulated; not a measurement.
{"subject": "A step of wet etching: the Si–N bond of SiF₃–NHBH₂, attacked in water by HF₂⁻, with 3 further water molecules", "context": "The cluster is a free molecule that stands for one site of SiBN, with no lattice to hold it. The etchant is met in buffered and dilute HF. Clusters and etchants are crossed systematically, so this needn't be a workable etch, and one step's rate isn't a film's etch rate.", "cluster_smiles": "B[NH:2][Si:1](F)(F)F", "etchant_smiles": "[F-:3].F", "numbered_atoms": "1 is the centre, 2 leaves it, and 3 or an atom like it attacks. Protons on N, O, S and halogens are free to move, so the names are of the starting forms.", "total_charge": -1, "method": {"search": "A learned potential (OrbMol-v2), with a correction for the solvent that we fitted to DFT, searched at random for the complexes, intermediates and saddles, with protons passing directly or by way of the other molecules. It kept only paths on which the named etchant breaks the named bond, though a water may bind the centre too, and which leave the cluster's other bonds whole. So an attack by another of the molecules, on another bond or on a capping group may be faster. Most of that search ran on a quicker network that we taught to copy the potential, which then refined the lowest. All structures are closed shells, so no path by way of radicals, or of the solid's own electrons and holes, was searched.", "structures_and_vibrations": "B3LYP-D4 in PySCF, in a C-PCM continuum of water with SMD's radii (but at least 2 Å for metals), then converged the lowest candidates, followed each saddle downhill to both its ends by relaxations in short steps, and gave the vibrations, by differences of its forces. Its basis is def2-SVP on H to F, and def2-TZVP on heavier atoms without the main groups' f functions, with diffuse functions on N, chalcogens and halogens. Every structure, vibration and energy here is from DFT or beyond. ", "energies": "Final energies are single points by PySCF, in the def2-TZVPD basis with density fitting, in SMD's continuum of water at 25 °C, with SMD18's radii for Br and I and at least 2 Å for each metal. Elements past Kr have def2's scalar-relativistic core potentials, and there is no other relativity, no spin–orbit coupling and no counterpoise correction. The second continuum is C-PCM, with 1.2 times the van der Waals radii (1.32 Å for H, and at least 2.4 Å for metals) and no surface tensions. The values in a vacuum are on the same structures. There most ions with two or more negative charges don't bind their last electrons, which only the basis holds in. CCSD(T) is a composite estimate of its basis limit in a vacuum, with ωB97M-V's solvation energy added: Hartree–Fock in quadruple zeta, MP2's correlation extrapolated from triple and quadruple zeta (both by PySCF), and Psi4's DLPNO-CCSD(T) less its local MP2 in triple zeta, with its normal cut-offs, but for a tight one on pairs and looser ones on triples. The bases are jun-cc-pV(n+d)Z for H, B to F and Al to Cl, cc-pwCVnZ for the d block, and aug-cc-pwCVnZ less its highest diffuse shell for the heavier p block, with core potentials from Cu on. The d block's outer cores and the heavier p block's d shells are correlated, and other cores are frozen. On 14 small reactions of ours, the local approximation was 0.014 eV (0.6% of their mean size) from canonical CCSD(T) on average, and at most 0.04 eV (3%), and bound every complex a little too weakly.", "charges_and_bond_orders": "Charges, Wiberg's bond orders (both in intrinsic atomic orbitals) and frontier levels are ωB97M-V's in SMD. Atoms are numbered by their lines in that point's own structure, and angles are in degrees.", "free_energies": "A free energy adds to each method's energy the zero-point and thermal terms of a rigid rotor and harmonic oscillator, with Grimme's free-rotor entropy for soft modes, at 1 mol/L. Each state is the lowest arrangement that was found for it, with no symmetry number or entropy of conformers, so values are for one bond. Changes of conformer and of hydrogen bonds, the moves of protons away from an intermediate's centre or within the reactants' and products' complexes, and a metal's uptake of water are all taken to be fast.", "barriers_and_rates": "The barrier is the largest rise in free energy along the path, from the separate reactants, their complex, or any intermediate that is reached before that rise's top. B3LYP-D4, with estimated thermal terms, judges which minima off the path are so reached. But where such a minimum seemed deep enough to raise the barrier, and its way in lay within about 30 kJ/mol of that top, ωB97M-V at 25 °C settles it for all methods. Every method's barrier is along the path that is lowest by ωB97M-V, which needn't be its own lowest. Rates are Eyring's, with no tunnelling or recrossing. The continuum is that of pure water at 25 °C at every temperature, which is a rough stand-in for a hot or concentrated bath, and its own entropy is counted in the energy. Bringing molecules together costs a gas's entropy here, so a barrier from the separate reactants probably grows too fast with temperature, by roughly 15 kJ/mol in 100 K, and these rates give no reliable activation energy."}, "known_errors": "These calculations missed their check against measurements, in every method. On 31 measured rates of molecules in water, ωB97M-V's barriers are 13 kJ/mol (17%) off on average, which is over a hundredfold in rate. It orders 49 of 53 clearly different pairs of molecules' rates rightly, but its differences are about as far off as the measured ones are large. Against 19 etch rates of Si, Ge and their compounds, each taken as one site's barrier, it's 27 kJ/mol (30%) off, and orders only 16 of 21 clear pairs rightly, so it doesn't predict selectivities. Its 22 activation energies are 30 kJ/mol (51%) too low on average. No molecule tested an oxidation, fluoride's attack on Si, or any bond of Si or Ge but Si–O, and nothing tested HfO₂, ZrO₂, a low-k film or any III–V compound but AlN. For Si–N bonds, ωB97M-V's barriers are 38 kJ/mol (40%) too low on average against six etch rates of silicon nitride, and they wrongly make it faster than silica in dilute HF. In our own tests, three new searches in place of the one, with an earlier and less thorough way of following them up, moved 102 barriers by 4 kJ/mol (6%) on average, 13 of them by over 10, and by at most 26. Converging and vibrating the structures again in a triple-zeta basis on every atom moved 21 smaller cases' barriers by 1.2 kJ/mol (1.4%) on average, and by at most 4. The forces leave out the grid's response. Adding it, on a finer grid, moved 34 structures' free energies by 0.3 kJ/mol on average (0.4% of a typical barrier), and by at most 3.", "separate_reactants": {"about": "The zero of every level is the cluster alone at 1 mol/L, and the etchant together with its waters at 1 mol/L, each in the continuum. The etchant's waters are arranged as in a further search, for forms with fewer hydrogen bonds, whose softer vibrations lower the free energy. ", "cluster": {"centre": "Si3", "centre's_charge": 2.12, "centre's_neighbours": [{"atoms": "Si3–N2", "group": "NH(B), which leaves", "length_ang": 1.688, "bond_order": 0.76, "charge": -1.01, "hydrogen_bonds_accepted": 0}, {"atoms": "Si3–F4", "group": "F", "length_ang": 1.586, "bond_order": 0.67, "charge": -0.56, "hydrogen_bonds_accepted": 0, "angle_from_the_leaving_atom": 110}, {"atoms": "Si3–F5", "group": "F", "length_ang": 1.588, "bond_order": 0.66, "charge": -0.56, "hydrogen_bonds_accepted": 0, "angle_from_the_leaving_atom": 113}, {"atoms": "Si3–F6", "group": "F", "length_ang": 1.589, "bond_order": 0.66, "charge": -0.56, "hydrogen_bonds_accepted": 0, "angle_from_the_leaving_atom": 113}], "highest_filled_eV": -11.646, "lowest_empty_eV": 0.733}, "etchant_with_its_waters": {"molecules": "HF₂⁻ + 3 H₂O", "highest_filled_eV": -11.33, "imaginary_modes_counted_as_real_per_cm": ["52i"]}}, "mechanism": "associative: the centre takes a new group, and the bond breaks afterwards", "lowest_path_found": [{"point": "the reactants' complex", "molecules": "BSiH₃NF₃ + HF₂⁻ + 3 H₂O", "free_energy_at_25_C_kJ_per_mol": {"ωB97M-V": 32.0, "PBE0-D3(BJ)": 29.7, "r²SCAN-D4": 24.9, "LC-ωPBE-D3(BJ)": 35.8, "CCSD(T)": 38.1, "ωB97M-V in C-PCM": 31.0}, "energy_without_thermal_terms_by_ωB97M-V_kJ_per_mol": -34.1, "centre": "Si3", "centre's_charge": 2.1, "centre's_neighbours": [{"atoms": "Si3–N2", "group": "NH(B), which leaves", "length_ang": 1.682, "bond_order": 0.78, "charge": -1.01, "hydrogen_bonds_accepted": 0}, {"atoms": "Si3–F4", "group": "F", "length_ang": 1.59, "bond_order": 0.66, "charge": -0.56, "hydrogen_bonds_accepted": 0, "angle_from_the_leaving_atom": 112}, {"atoms": "Si3–F5", "group": "F", "length_ang": 1.588, "bond_order": 0.66, "charge": -0.56, "hydrogen_bonds_accepted": 0, "angle_from_the_leaving_atom": 111}, {"atoms": "Si3–F6", "group": "F", "length_ang": 1.592, "bond_order": 0.66, "charge": -0.56, "hydrogen_bonds_accepted": 0, "angle_from_the_leaving_atom": 115}], "imaginary_modes_counted_as_real_per_cm": ["18i"]}, {"point": "held point 1", "what": "No lower saddle was found for this part, in which Si3–F7 forms. In its place this is the structure relaxed with Si3–F7 held apart, from which DFT falls to the bonded side when it's let go.", "force_left_on_that_bond_eV_per_ang": 0.02, "free_energy_at_25_C_kJ_per_mol": {"ωB97M-V": 36.8, "PBE0-D3(BJ)": 33.8, "r²SCAN-D4": 28.3, "LC-ωPBE-D3(BJ)": 40.4, "CCSD(T)": 44.3, "ωB97M-V in C-PCM": 34.0}, "energy_without_thermal_terms_by_ωB97M-V_kJ_per_mol": -31.4, "centre": "Si3", "centre's_charge": 2.1, "centre's_neighbours": [{"atoms": "Si3–N2", "group": "NH(B), which leaves", "length_ang": 1.682, "bond_order": 0.77, "charge": -1.01, "hydrogen_bonds_accepted": 0}, {"atoms": "Si3–F4", "group": "F", "length_ang": 1.587, "bond_order": 0.66, "charge": -0.56, "hydrogen_bonds_accepted": 0, "angle_from_the_leaving_atom": 112}, {"atoms": "Si3–F5", "group": "F", "length_ang": 1.594, "bond_order": 0.65, "charge": -0.57, "hydrogen_bonds_accepted": 0, "angle_from_the_leaving_atom": 112}, {"atoms": "Si3–F6", "group": "F", "length_ang": 1.59, "bond_order": 0.66, "charge": -0.57, "hydrogen_bonds_accepted": 0, "angle_from_the_leaving_atom": 115}, {"atoms": "Si3–F7", "group": "F", "length_ang": 3.279, "bond_order": 0, "charge": -0.63, "hydrogen_bonds_accepted": 2, "angle_from_the_leaving_atom": 80}]}, {"point": "intermediate 1", "what": "an adduct", "molecules": "BSiH₃NF₄⁻ + HF + 3 H₂O", "free_energy_at_25_C_kJ_per_mol": {"ωB97M-V": -11.2, "PBE0-D3(BJ)": -9.4, "r²SCAN-D4": -18.4, "LC-ωPBE-D3(BJ)": -4.5, "CCSD(T)": -4.5, "ωB97M-V in C-PCM": -10.2}, "energy_without_thermal_terms_by_ωB97M-V_kJ_per_mol": -92.0, "centre": "Si3", "centre's_charge": 2.02, "centre's_neighbours": [{"atoms": "Si3–N2", "group": "NH(B), which leaves", "length_ang": 1.744, "bond_order": 0.69, "charge": -0.97, "hydrogen_bonds_accepted": 0}, {"atoms": "Si3–F4", "group": "F", "length_ang": 1.65, "bond_order": 0.58, "charge": -0.59, "hydrogen_bonds_accepted": 1, "angle_from_the_leaving_atom": 121}, {"atoms": "Si3–F5", "group": "F", "length_ang": 1.638, "bond_order": 0.6, "charge": -0.6, "hydrogen_bonds_accepted": 0, "angle_from_the_leaving_atom": 122}, {"atoms": "Si3–F6", "group": "F", "length_ang": 1.727, "bond_order": 0.48, "charge": -0.62, "hydrogen_bonds_accepted": 1, "angle_from_the_leaving_atom": 90}, {"atoms": "Si3–F7", "group": "F", "length_ang": 1.677, "bond_order": 0.53, "charge": -0.64, "hydrogen_bonds_accepted": 0, "angle_from_the_leaving_atom": 94}]}, {"point": "saddle 1", "what": "Between the two ends of its descents, H15 moves from F8 to N2.", "unstable_mode_per_cm": "590i", "that_mode_mostly_changes": ["N2–H15", "F8–H15"], "free_energy_at_25_C_kJ_per_mol": {"ωB97M-V": 37.2, "PBE0-D3(BJ)": 38.2, "r²SCAN-D4": 26.1, "LC-ωPBE-D3(BJ)": 40.5, "CCSD(T)": 43.3, "ωB97M-V in C-PCM": 40.1}, "energy_without_thermal_terms_by_ωB97M-V_kJ_per_mol": -29.6, "note": "By ωB97M-V, with the thermal terms, it lies under a neighbouring minimum, and so is no barrier from that side.", "centre": "Si3", "centre's_charge": 2.05, "centre's_neighbours": [{"atoms": "Si3–N2", "group": "NH₂(B), which leaves", "length_ang": 1.88, "bond_order": 0.51, "charge": -0.93, "hydrogen_bonds_accepted": 0}, {"atoms": "Si3–F4", "group": "F", "length_ang": 1.673, "bond_order": 0.56, "charge": -0.63, "hydrogen_bonds_accepted": 0, "angle_from_the_leaving_atom": 179}, {"atoms": "Si3–F5", "group": "F", "length_ang": 1.632, "bond_order": 0.6, "charge": -0.59, "hydrogen_bonds_accepted": 0, "angle_from_the_leaving_atom": 91}, {"atoms": "Si3–F6", "group": "F", "length_ang": 1.635, "bond_order": 0.59, "charge": -0.6, "hydrogen_bonds_accepted": 0, "angle_from_the_leaving_atom": 89}, {"atoms": "Si3–F7", "group": "F", "length_ang": 1.628, "bond_order": 0.6, "charge": -0.59, "hydrogen_bonds_accepted": 0, "angle_from_the_leaving_atom": 90}], "other_changing_bonds": [{"atoms": "N2–H15", "length_ang": 1.278, "bond_order": 0.41}, {"atoms": "F8–H15", "length_ang": 1.171, "bond_order": 0.38}]}, {"point": "intermediate 2", "what": "an adduct", "molecules": "BSiH₄NF₄ + F⁻ + 3 H₂O", "free_energy_at_25_C_kJ_per_mol": {"ωB97M-V": 38.4, "PBE0-D3(BJ)": 41.5, "r²SCAN-D4": 30.1, "LC-ωPBE-D3(BJ)": 42.0, "CCSD(T)": 43.0, "ωB97M-V in C-PCM": 44.2}, "energy_without_thermal_terms_by_ωB97M-V_kJ_per_mol": -40.9, "centre": "Si3", "centre's_charge": 2.08, "centre's_neighbours": [{"atoms": "Si3–N2", "group": "NH₂(B), which leaves", "length_ang": 1.984, "bond_order": 0.4, "charge": -0.86, "hydrogen_bonds_accepted": 0}, {"atoms": "Si3–F4", "group": "F", "length_ang": 1.651, "bond_order": 0.58, "charge": -0.61, "hydrogen_bonds_accepted": 0, "angle_from_the_leaving_atom": 179}, {"atoms": "Si3–F5", "group": "F", "length_ang": 1.62, "bond_order": 0.61, "charge": -0.58, "hydrogen_bonds_accepted": 0, "angle_from_the_leaving_atom": 88}, {"atoms": "Si3–F6", "group": "F", "length_ang": 1.618, "bond_order": 0.61, "charge": -0.58, "hydrogen_bonds_accepted": 0, "angle_from_the_leaving_atom": 86}, {"atoms": "Si3–F7", "group": "F", "length_ang": 1.614, "bond_order": 0.61, "charge": -0.58, "hydrogen_bonds_accepted": 0, "angle_from_the_leaving_atom": 88}]}, {"point": "saddle 2", "what": "Between the two ends of its descents, Si3–O9 forms and Si3–N2 breaks.", "unstable_mode_per_cm": "123i", "that_mode_mostly_changes": ["N2–Si3"], "free_energy_at_25_C_kJ_per_mol": {"ωB97M-V": 27.4, "PBE0-D3(BJ)": 34.6, "r²SCAN-D4": 20.6, "LC-ωPBE-D3(BJ)": 36.6, "CCSD(T)": 32.2, "ωB97M-V in C-PCM": 36.9}, "energy_without_thermal_terms_by_ωB97M-V_kJ_per_mol": -37.3, "note": "By ωB97M-V, with the thermal terms, it lies under a neighbouring minimum, and so is no barrier from that side.", "centre": "Si3", "centre's_charge": 2.13, "centre's_neighbours": [{"atoms": "Si3–N2", "group": "NH₂(B), which leaves", "length_ang": 2.373, "bond_order": 0.2, "charge": -0.82, "hydrogen_bonds_accepted": 0}, {"atoms": "Si3–F4", "group": "F", "length_ang": 1.614, "bond_order": 0.62, "charge": -0.59, "hydrogen_bonds_accepted": 0, "angle_from_the_leaving_atom": 178}, {"atoms": "Si3–F5", "group": "F", "length_ang": 1.59, "bond_order": 0.65, "charge": -0.56, "hydrogen_bonds_accepted": 0, "angle_from_the_leaving_atom": 80}, {"atoms": "Si3–F6", "group": "F", "length_ang": 1.592, "bond_order": 0.65, "charge": -0.56, "hydrogen_bonds_accepted": 0, "angle_from_the_leaving_atom": 83}, {"atoms": "Si3–F7", "group": "F", "length_ang": 1.59, "bond_order": 0.65, "charge": -0.56, "hydrogen_bonds_accepted": 0, "angle_from_the_leaving_atom": 82}], "other_imaginary_modes_counted_as_real_per_cm": ["7i", "2i"]}, {"point": "the products' complex", "molecules": "SiH₂OF₅⁻ + BH₄N + 2 H₂O", "free_energy_at_25_C_kJ_per_mol": {"ωB97M-V": -89.3, "PBE0-D3(BJ)": -75.2, "r²SCAN-D4": -93.7, "LC-ωPBE-D3(BJ)": -77.8, "CCSD(T)": -80.5, "ωB97M-V in C-PCM": -88.1}, "energy_without_thermal_terms_by_ωB97M-V_kJ_per_mol": -175.9, "centre": "Si3", "centre's_charge": 2.01, "centre's_neighbours": [{"atoms": "Si3–N2", "group": "NH₂(B), which leaves", "length_ang": 4.109, "bond_order": 0, "charge": -0.78, "hydrogen_bonds_accepted": 0}, {"atoms": "Si3–F4", "group": "F", "length_ang": 1.675, "bond_order": 0.54, "charge": -0.64, "hydrogen_bonds_accepted": 0}, {"atoms": "Si3–F5", "group": "F", "length_ang": 1.684, "bond_order": 0.52, "charge": -0.65, "hydrogen_bonds_accepted": 0}, {"atoms": "Si3–F6", "group": "F", "length_ang": 1.687, "bond_order": 0.52, "charge": -0.65, "hydrogen_bonds_accepted": 0}, {"atoms": "Si3–F7", "group": "F", "length_ang": 1.701, "bond_order": 0.5, "charge": -0.63, "hydrogen_bonds_accepted": 1}, {"atoms": "Si3–F8", "group": "F", "length_ang": 1.705, "bond_order": 0.49, "charge": -0.62, "hydrogen_bonds_accepted": 1}, {"atoms": "Si3–O11", "group": "OH₂", "length_ang": 1.915, "bond_order": 0.38, "charge": -0.69, "hydrogen_bonds_accepted": 0}], "imaginary_modes_counted_as_real_per_cm": ["14i"]}], "barrier": {"at_25_C_kJ_per_mol": {"ωB97M-V": 49.6, "PBE0-D3(BJ)": 50.9, "r²SCAN-D4": 48.5, "LC-ωPBE-D3(BJ)": 46.6, "CCSD(T)": 47.9, "ωB97M-V in C-PCM": 54.4}, "range_over_the_methods_kJ_per_mol": 7.8, "that_range_as_percent_of_ωB97M-V's_barrier": 16, "by_ωB97M-V_it_runs": "from intermediate 1 to intermediate 2", "its_parts_by_ωB97M-V_kJ_per_mol": {"energy_in_a_vacuum": 99.8, "the_continuum": -48.7, "zero_point_energy": 0.4, "thermal_enthalpy": 1.8, "minus_T_times_entropy": -3.8}, "the_same_rise_by_the_structures'_B3LYP-D4_kJ_per_mol": 57.4}, "rates": [{"celsius": 25, "barrier_by_ωB97M-V_kJ_per_mol": 49.6, "log10_of_the_rate_per_second_with_1_mol_per_L_of_etchant": {"ωB97M-V": 4.1, "PBE0-D3(BJ)": 3.9, "r²SCAN-D4": 4.3, "LC-ωPBE-D3(BJ)": 4.6, "CCSD(T)": 4.4, "ωB97M-V in C-PCM": 3.3}, "log10_of_the_dilute_rate_constant_from_the_separate_reactants_by_ωB97M-V_L_per_mol_s": 6.1}, {"celsius": 80, "barrier_by_ωB97M-V_kJ_per_mol": 49.9, "log10_of_the_rate_per_second_with_1_mol_per_L_of_etchant": {"ωB97M-V": 5.5, "PBE0-D3(BJ)": 5.0, "r²SCAN-D4": 5.8, "LC-ωPBE-D3(BJ)": 4.9, "CCSD(T)": 4.6, "ωB97M-V in C-PCM": 4.6}}], "other_minima": [{"point": "intermediate 3", "what": "an adduct", "molecules": "BSiH₅NOF₄⁻ + HF + 2 H₂O", "free_energy_at_25_C_kJ_per_mol": {"ωB97M-V": -0.4, "PBE0-D3(BJ)": 8.4, "r²SCAN-D4": -7.0, "LC-ωPBE-D3(BJ)": 7.8, "CCSD(T)": 12.5, "ωB97M-V in C-PCM": 0.0}, "energy_without_thermal_terms_by_ωB97M-V_kJ_per_mol": -83.0, "centre": "Si3", "centre's_charge": 1.96, "centre's_neighbours": [{"atoms": "Si3–N2", "group": "NH(B), which leaves", "length_ang": 1.799, "bond_order": 0.6, "charge": -0.93, "hydrogen_bonds_accepted": 0}, {"atoms": "Si3–F4", "group": "F", "length_ang": 1.695, "bond_order": 0.51, "charge": -0.65, "hydrogen_bonds_accepted": 0, "angle_from_the_leaving_atom": 95}, {"atoms": "Si3–F5", "group": "F", "length_ang": 1.687, "bond_order": 0.51, "charge": -0.64, "hydrogen_bonds_accepted": 0, "angle_from_the_leaving_atom": 97}, {"atoms": "Si3–F6", "group": "F", "length_ang": 1.694, "bond_order": 0.51, "charge": -0.65, "hydrogen_bonds_accepted": 0, "angle_from_the_leaving_atom": 94}, {"atoms": "Si3–F7", "group": "F", "length_ang": 1.722, "bond_order": 0.47, "charge": -0.61, "hydrogen_bonds_accepted": 1, "angle_from_the_leaving_atom": 95}, {"atoms": "Si3–O11", "group": "OH₂", "length_ang": 2.0, "bond_order": 0.34, "charge": -0.69, "hydrogen_bonds_accepted": 0, "angle_from_the_leaving_atom": 179}]}], "net_reaction": {"about": "That bond's reaction with the neutral reagent, between separate molecules in the continuum with no explicit water, each at 1 mol/L but for water, which is pure. Against eight measured equilibria, ωB97M-V's net reactions are 28 kJ/mol (109%) too favourable for the four in which HF replaces a borate's OH, and 6 (47%) off on average for the rest. Against the NBS tables (Wagman et al., J. Phys. Chem. Ref. Data 11, Suppl. 2, 1982), ωB97M-V in SMD hydrates a lone HF 14 kJ/mol (43%) too weakly, and a water 4 kJ/mol (16%) too strongly, which by itself makes the side with HF too high.", "smiles": "BN[Si](F)(F)F + F >> BN + F[Si](F)(F)F", "free_energy_at_25_C_kJ_per_mol": {"ωB97M-V": -66.9, "PBE0-D3(BJ)": -64.9, "r²SCAN-D4": -73.9, "LC-ωPBE-D3(BJ)": -62.8, "CCSD(T)": -69.1, "ωB97M-V in C-PCM": -70.1}, "energy_without_thermal_terms_by_ωB97M-V_kJ_per_mol": -65.3}, "other_saddles_or_held_points": {"about": "These are the structures' own B3LYP-D4 energies, with no thermal terms, above the reactants' complex. None is on the paths above.", "list": [{"between": ["intermediate 3", "intermediate 1"], "is_a_saddle": true, "energy_kJ_per_mol": -20.6, "changing_bonds_ang": ["Si–O 2.86"]}, {"between": ["the reactants' complex", "an adduct"], "is_a_saddle": true, "energy_kJ_per_mol": 1.2, "changing_bonds_ang": ["Si–O 2.89"]}, {"between": ["the reactants' complex", "an adduct"], "is_a_saddle": true, "energy_kJ_per_mol": 10.5, "changing_bonds_ang": ["Si–O 2.47"]}, {"between": ["an adduct", "an adduct"], "is_a_saddle": true, "energy_kJ_per_mol": 11.4, "changing_bonds_ang": ["Si–F 2.17", "F–H 1.12", "O–H 1.24"]}, {"between": ["intermediate 3", "a side reaction's product"], "is_a_saddle": true, "energy_kJ_per_mol": 28.0, "changing_bonds_ang": ["N–H 1.42", "O–H 1.14", "O–H 1.04", "O–H 1.51"]}, {"between": ["an adduct", "a side reaction's product"], "is_a_saddle": true, "energy_kJ_per_mol": 35.3, "changing_bonds_ang": ["N–H 1.42", "O–H 1.14"]}]}, "starts_in_the_search": 7696, "series": ["SiF₃ bound to N, in which what changes is the group that leaves", "SiF₃–NHBH₂ with each etchant"], "structures_ang": {"the separate cluster": ["B 1.322 -0.371 -0.742", "N 0.329 -0.549 0.253", "Si -1.024 0.444 0.425", "F -1.841 0.043 1.724", "F -0.648 1.982 0.551", "F -2.027 0.363 -0.804", "H 2.254 -1.130 -0.798", "H 1.203 0.550 -1.513", "H 0.432 -1.332 0.904"], "the reactants' complex": ["B 1.966 0.589 0.555", "N 0.720 1.213 0.321", "Si 0.400 2.297 -0.925", "F 1.606 3.306 -1.163", "F -0.887 3.171 -0.609", "F 0.156 1.627 -2.348", "F -1.504 0.403 1.856", "F -0.965 -1.745 2.435", "O -2.463 0.244 -0.713", "O 0.497 -2.726 0.402", "O -0.569 -1.506 -1.821", "H 2.903 0.850 -0.160", "H 2.074 -0.191 1.468", "H -0.073 0.951 0.933", "H -1.231 -0.715 2.172", "H -2.199 0.298 0.229", "H -1.809 -0.371 -1.113", "H 1.408 -2.435 0.558", "H -0.012 -2.377 1.171", "H 0.123 -0.949 -2.210", "H -0.141 -1.933 -1.038"], "held point 1": ["B 0.369 0.260 -2.187", "N 0.909 0.536 -0.912", "Si 1.221 2.088 -0.343", "F 1.985 2.058 1.047", "F 2.154 2.912 -1.340", "F -0.063 3.010 -0.182", "F -0.739 0.992 2.047", "F 0.701 -0.502 3.003", "O -2.362 -0.051 0.241", "O -1.306 -2.560 -0.129", "O 1.259 -1.844 0.717", "H 0.117 1.176 -2.934", "H 0.171 -0.883 -2.514", "H 1.103 -1.430 1.595", "H -0.005 0.238 2.539", "H -1.746 0.366 0.896", "H -2.257 0.473 -0.567", "H -1.718 -1.663 -0.045", "H -1.269 -2.729 -1.082", "H 0.374 -2.175 0.438", "H 1.102 -0.272 -0.290"], "intermediate 1": ["B -1.823 -0.893 1.467", "N -1.157 -1.059 0.242", "Si 0.108 -2.139 -0.282", "F 1.693 -1.693 -0.182", "F -0.211 -3.578 -0.998", "F 0.071 -1.422 -1.852", "F 0.245 -2.909 1.202", "F -1.179 2.349 -0.891", "O 0.283 2.185 1.476", "O 2.347 1.124 -0.044", "O 0.579 1.237 -2.090", "H -2.675 -0.036 1.550", "H -1.566 -1.578 2.425", "H -1.462 -0.419 -0.490", "H -0.443 1.863 -1.437", "H -0.120 1.552 2.089", "H -0.355 2.259 0.736", "H 2.313 0.156 0.053", "H 1.678 1.463 0.599", "H 1.323 1.254 -1.426", "H 0.350 0.283 -2.148"], "saddle 1": ["B 0.741 0.038 -2.572", "N -0.094 0.768 -1.648", "Si 0.637 1.858 -0.302", "F 1.253 2.818 0.922", "F 1.403 2.762 -1.425", "F -0.882 2.287 0.124", "F 1.384 0.558 0.332", "F -1.348 -0.945 -0.430", "O -1.954 0.027 2.040", "O 0.512 -2.684 0.547", "O 0.264 -1.405 3.075", "H 1.760 -0.464 -2.173", "H 0.391 -0.094 -3.718", "H -0.852 1.255 -2.136", "H -0.733 -0.144 -1.021", "H -1.809 -0.325 1.133", "H -1.826 0.983 1.945", "H 1.345 -2.473 0.098", "H -0.149 -2.085 0.135", "H 0.452 -1.899 2.248", "H -0.496 -0.838 2.824"], "intermediate 2": ["B 0.807 0.014 -2.523", "N -0.175 0.675 -1.662", "Si 0.581 1.909 -0.305", "F 1.186 2.945 0.830", "F 1.327 2.681 -1.518", "F -0.950 2.290 0.055", "F 1.294 0.628 0.369", "F -1.511 -1.047 -0.195", "O -1.856 -0.038 2.170", "O 0.453 -2.635 0.430", "O 0.434 -1.460 3.008", "H 1.435 -0.902 -2.067", "H 0.973 0.415 -3.643", "H -0.841 1.233 -2.206", "H -0.725 -0.030 -1.076", "H -1.761 -0.391 1.240", "H -1.782 0.923 2.083", "H 1.199 -2.354 -0.122", "H -0.302 -2.045 0.150", "H 0.561 -1.923 2.151", "H -0.347 -0.889 2.830"], "saddle 2": ["B 0.243 -0.552 -2.405", "N 0.753 -0.011 -1.191", "Si -0.428 1.964 -0.613", "F -1.220 3.295 -0.158", "F 0.731 1.996 0.474", "F -0.017 2.413 -2.084", "F -1.626 0.928 -0.482", "F 0.241 -1.202 1.274", "O -1.182 0.495 2.680", "O 2.684 -0.478 1.901", "O -1.657 -2.680 0.234", "H 0.764 -0.257 -3.451", "H -0.732 -1.259 -2.369", "H 1.707 0.352 -1.212", "H 0.559 -0.508 -0.301", "H -2.051 0.522 2.253", "H -0.659 -0.154 2.140", "H 2.708 0.472 1.717", "H 1.757 -0.751 1.674", "H -0.930 -2.129 0.628", "H -1.643 -2.454 -0.708"], "the products' complex": ["B -0.099 0.260 3.010", "N -1.089 -0.204 2.157", "Si 0.017 1.593 -1.369", "F -1.101 2.339 -2.369", "F 1.284 2.542 -1.941", "F -0.226 2.667 -0.090", "F -1.165 0.556 -0.721", "F 0.392 0.398 -2.525", "O -0.180 -2.252 -2.310", "O 1.015 -1.844 0.112", "O 1.298 0.714 -0.249", "H 0.755 1.010 2.589", "H -0.090 -0.085 4.170", "H -1.161 0.062 1.173", "H 0.368 -1.906 0.833", "H -0.092 -1.289 -2.478", "H -1.836 -0.821 2.466", "H -1.135 -2.417 -2.283", "H 1.189 -0.291 -0.118", "H 0.529 -2.130 -0.703", "H 1.327 1.095 0.646"], "intermediate 3": ["B 0.012 -2.605 1.437", "N 0.168 -1.396 2.099", "Si 0.186 0.303 1.508", "F -0.848 0.901 2.711", "F 1.186 0.059 0.172", "F 1.521 0.748 2.450", "F -1.181 0.115 0.476", "F 0.417 2.667 -1.707", "O 0.360 0.793 -3.178", "O -1.233 -0.941 -1.981", "O 0.190 2.204 0.885", "H -0.160 -2.641 0.236", "H 0.047 -3.652 2.055", "H 0.314 -1.465 3.106", "H -1.207 -0.609 -1.054", "H 1.246 0.403 -3.259", "H 0.406 1.836 -2.352", "H -0.870 -1.838 -1.931", "H -0.218 0.083 -2.760", "H -0.593 2.696 1.181", "H 0.258 2.339 -0.095"]}, "run_times": ["search by a learned potential (OrbMol-v2) plus a model of solvation, 2 runs (12 to 21 atoms): 333 to 1,566 s each on 16 vCPUs (AMD EPYC).", "convergence of saddles, with the descents to their ends, by B3LYP-D4 in C-PCM water, in PySCF, 10 runs (21 atoms): 158 to 822 s each on 8 vCPUs (AMD EPYC, Intel Xeon).", "relaxation of the lowest candidates by B3LYP-D4 in C-PCM water, in PySCF, 6 runs (21 atoms): 223 to 461 s each on 8 vCPUs (AMD EPYC, Intel Xeon).", "vibrations by B3LYP-D4 in C-PCM water, in PySCF, 8 runs (21 atoms): 462 to 618 s each on 16 vCPUs (AMD EPYC, Intel Xeon).", "def2-TZVPD single points in PySCF, in four functionals in SMD water, and in ωB97M-V also in C-PCM and a vacuum, 14 runs (2 to 21 atoms): 11 to 729 s each on 4 vCPUs (AMD EPYC, Intel Xeon).", "search by a learned potential (OrbMol-v2) plus a model of solvation, 4 runs (2 to 9 atoms): 11 to 221 s each on 4 vCPUs (AMD EPYC, Intel Xeon).", "relaxation of the lowest candidates by B3LYP-D4 in C-PCM water, in PySCF, 5 runs (2 to 12 atoms): 12 to 105 s each on 4 vCPUs (AMD EPYC, Intel Xeon).", "vibrations by B3LYP-D4 in C-PCM water, in PySCF, 5 runs (2 to 12 atoms): 7 to 189 s each on 4 vCPUs (AMD EPYC)."]}